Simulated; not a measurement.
{"formula": "HgIn4Te3", "space_group": "P2/c", "property": "lattice thermal conductivity", "of": {"temperature_K": 600}, "method": {"name": "the phonons' Boltzmann equation with three-phonon, four-phonon and isotope scattering but none by electrons, and wave-like tunnelling between branches, on forces from r²SCAN+rVV10", "program": "The DFT code, phono3py 4.13 and FourPhonon 1.3, with our own scripts for the force constants", "known_error": "In our tests near 300 K, some in PBEsol, crystals that were too anharmonic for this method or had imaginary modes came out at 0.3 to 4 times the measured value."}, "notes": ["The crystal is taken as perfectly ordered, and any mixing of its elements on one kind of site, as in a solid solution, would usually lower the conductivity, and greatly if their masses differ widely.", "An element's sites are numbered in the order in which the structure lists them.", "The supercells' electrons are smeared by 0.2 eV, which weakens any anomaly that comes from the Fermi surface.", "Wavevectors q are in the reciprocal axes of the conventional cell.", "The values leave out spin–orbit coupling."], "caution": "Some of these results are doubtful; see the notes after them.", "structure": {"cell": {"a": 7.596, "b": 8.728, "c": 7.469, "beta": 109.14}, "sites": [["Hg", "2e", 0, 0.1294, 0.25], ["In", "4g", 0.2427, 0.1171, 0.9996], ["In", "4g", 0.2439, 0.3726, 0.4943], ["Te", "2e", 0, 0.6278, 0.25], ["Te", "2f", 0.5, 0.374, 0.25], ["Te", "2f", 0.5, 0.8676, 0.25]], "relaxed_in": "r²SCAN+rVV10", "starting_structure": "a calculated one from the Alexandria database"}, "values": {"conductivity_W_per_m_K": null}, "ground_state": {"method": "r²SCAN+rVV10", "program": "dft", "energy_above_hull_meV_per_atom": 42, "magnetic_order": "none"}, "notes_on_the_results": {"notes": ["The conductivity isn't settled, since in displacements as large as thermal motion's at 600 K the cubic forces are 44.4% of the harmonic ones, and we trust force constants of the lattice at rest only up to 30%. The fitted force constants give no imaginary phonon.", "Its phonons' widths are on average 18.3% of their frequencies, counting none as over 100%, where we trust this perturbation theory only up to 8%. Without four-phonon scattering, whose calculated rates are unsure once they are so high, the mean width would be 11.8%. The solution itself came to 0.59 W/(m K), as a mean over directions. That and the figures below may be far off, and count as no values. In our tests, crystals that were too anharmonic mostly came out at 0.4 to 0.9 times their measured conductivities, but CuI at 4 times. The force constants were fitted to the forces in 86 randomly displaced supercells, without the long-range forces of Born charges, which need a gap.", "By direction, the solution came to 0.60 W/(m K) along a, 0.56 along b and 0.60 along c.", "In r²SCAN+rVV10 the crystal has no gap, or one of under 0.1 eV. Heat that electrons carry, which is most of a good metal's, is left out, and so is their scattering of phonons. In our test, InAs, InSb and black phosphorus, whose calculated gaps are under 0.1 eV, came within 13% of their measured conductivities. Cu, TiC and θ-TaN came within 15% of the lattice's part in published calculations that have that scattering, but W was 4 times as high. Al was about 2 to 3.5 times as high as published even without it. TiN, HfN, TaC and NbC, which were checked for their high values, were 4 to 9 times as high as published lattice parts.", "The heat capacity is 1.41 MJ/(m³ K). In displacements as large as classical thermal motion's, the cubic forces are 44% of the harmonic ones. The strongest bonds set that figure, which says little of a loosely held atom. Over all the modes, most of which carry little heat, the phonons' widths are on average 18.3% of their frequencies, and would be 11.8% without four-phonon scattering. Four-phonon collisions make 21% of the scattering of those that carry the heat.", "Half of the heat is carried by phonons below 30 cm⁻¹, and nine tenths below 72, in a spectrum that reaches 121. Half is carried by free paths of over 1.7 nm, in modes that hold 3.3% of the heat capacity. Half is carried by phonons that are faster than 1.4 km/s, and half by those that live longer than 1.3 ps. These medians follow whichever modes still carry the heat, so more scattering can raise them.", "By frequency, in steps of 10 cm⁻¹ from zero, the shares of the heat are 6, 24, 20, 14, 8, 7, 9, 6 and 3%, with 3% above 90. By branch, counted from the lowest at each wavevector, the first 6 carry 23, 17, 12, 3, 3 and 3%, and the other 42 together 39%.", "These are the 8 modes with the largest shares of the heat on this mesh of 441 wavevectors, each with its number of equivalent wavevectors, its frequency, speed and lifetime, and their joint share: branch 3 at q = (1/7, 0, 0), ×2, 17 cm⁻¹, 2.5 km/s, 11 ps, 2.2%; branch 3 at q = (0, 0, 1/9), ×2, 13 cm⁻¹, 2.4 km/s, 15 ps, 2.0%; branch 1 at q = (0, 1/7, 1/9), ×4, 8 cm⁻¹, 1.4 km/s, 19 ps, 1.5%; branch 2 at q = (1/7, 0, −1/9), ×2, 7 cm⁻¹, 1.4 km/s, 25 ps, 1.4%; branch 2 at q = (0, 1/7, 1/9), ×4, 12 cm⁻¹, 2.5 km/s, 4.4 ps, 1.2%; branch 3 at q = (0, 1/7, 0), ×2, 15 cm⁻¹, 2.7 km/s, 6.6 ps, 1.2%; branch 1 at q = (0, 1/7, 0), ×2, 6 cm⁻¹, 1.0 km/s, 36 ps, 0.9%; branch 3 at q = (1/7, 1/7, −1/9), ×4, 24 cm⁻¹, 2.8 km/s, 2.7 ps, 0.9%. The modes nearest Γ also stand for the longer waves that the mesh misses, so their shares, and those of the lowest frequencies, depend on the mesh. The four-phonon rates are sampled at random, so the lifetime and share of a mode that is scattered mostly that way can be far off.", "It would be 15% higher without four-phonon scattering, the same with one isotope of each element, and 1% higher by relaxation times. Tunnelling between modes gives 53% of it, or 0.31 W/(m K), which is left out of the shares of the heat above. Our own correction for the longest sound waves, which phono3py's mesh samples poorly, gives 4% of the conductivity. In grains of 100 nm, whose walls scatter every phonon, it is 0.57 W/(m K), or 97% as much. That includes 0.31 W/(m K) of tunnelling, which was calculated again with the walls' scattering added to the modes' widths. Of the heat in those grains, tunnelling aside, half is carried below 32 cm⁻¹ and nine tenths below 72, and the lowest three branches carry 49%. With tunnelling, the conductivity within such a grain is 0.58 W/(m K) along a, 0.55 along b and 0.58 along c. Tunnelling isn't calculated again for the mean values without four-phonon scattering and with one isotope of each element, but is held at 0.31 W/(m K).", "By the fitted force constants, the lowest optical mode at Γ is 27 cm⁻¹, with 46% of its kinetic energy on In (25% on In1 and 21% on In2) and 45% on Hg; and the lowest mode of the waves that double the cell, at q = (1/2, 1/2, 0), is 13 cm⁻¹, with 52% of its kinetic energy on In (28% on In1 and 24% on In2) and 43% on Te (21% on Te1 and 20% on Te3). Under 40 cm⁻¹ the fit can be off by tens of cm⁻¹, and can hide a weak instability. A mode can be low because its atoms are heavy, so these shares needn't show which atom is held most loosely.", "At 600 K its phonons are strongly damped. Heat then also shifts their frequencies, which is left out, and can change the value by a third or more. This cell is nearly made up of copies of a smaller one, whose branches it folds together, so tunnelling's share isn't settled. In our test, on structures that a learned potential relaxed and with its forces, practically pure MgO, Si and AlN in cells of 16 to 64 atoms got 11 to 25% less conductivity than in their own cells, and up to 22% of it counted as tunnelling, against under 1%.", "A separate calculation of its harmonic spectrum, by frozen waves, found no imaginary mode at its own wavevectors."]}, "run_times": {"this_property": ["Drawing of randomly displaced supercells: 1 s on 4 vCPUs (Intel Xeon).", "r²SCAN+rVV10 single point, 20 runs: from 4 s (48 atoms, 30 k-points) to 6 s (80 atoms, 24 k-points) on one H100 GPU, summing to 96 s.", "r²SCAN+rVV10 single point, 66 runs: from 38 s (48 atoms, 30 k-points) to 5.7 min (80 atoms, 18 k-points) on 16 vCPUs, summing to 1.9 h.", "r²SCAN+rVV10 single point, 4 runs (48 atoms): from 1.8 min to 4.4 min (both of those: 3×3×3 k-mesh) on 4 vCPUs, summing to 13 min.", "phono3py and FourPhonon, phonon Boltzmann transport with three-phonon scattering and randomly sampled four-phonon processes, after a fit of force constants to given forces (16 atoms, 441 three-phonon q-points): 4.0 min on 16 vCPUs (Intel Xeon).", "Together these used 32 vCPU-hours and 96 s of an H100."]}}